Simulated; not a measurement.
{"property": "capture of carriers at a defect's level", "host": "α-Al₂O₃", "formula": "Al2O3", "space_group": "R-3c", "defect": "C on a site of Al next to Mg on a site of Al", "symbol": "C_Al–Mg_Al", "level": "(-2/-3)", "method": "Every value is calculated by DFT, and not measured, in our plane-wave PAW DFT code. Each is under its method's name: the screened hybrid HSE06; DD-r²SCAN, which is r²SCAN with a share of 1/ε∞ = 0.322 of unscreened exact exchange; the middle-range hybrid HISS; or plain r²SCAN, whose gap is too narrow. The cell has 190 sites, on r²SCAN's lattice, with one mean-value k-point and smooth cutoffs centred on 510 eV (HSE06 and HISS) and 540 eV (DD-r²SCAN and r²SCAN). Each charge's start came from a search of many sites, shapes and spins in r²SCAN and HSE06, on an earlier build. HSE06 relaxed those starts. To find two states that a downhill path joins, one charge's structure is then given the other charge and relaxed. Each method relaxed both states at those spins, and followed each along the line through the minima, with closed shells kept unpolarised. Lower electronic states were searched for at both minima's structures, and not at the other points. The points take a looser SCF tolerance than the default, which moved a test's energy by under 0.2 meV. Where the carrier leaves its orbital on the defect, the difference of the two curves is extended as a straight line. Levels have Kumagai and Oba's correction (Phys. Rev. B 89, 195205), and count from that method's own band edges. The ions beyond the cell are added, as a second vibration that a point charge displaces, to the relaxation energies, Huang–Rhys factors, light, barriers and cross-sections. Cross-sections follow Alkauskas, Yan and Van de Walle (Phys. Rev. B 90, 075202), on each method's anharmonic curves. All take HSE06's electron–phonon coupling with the bands within 26 meV of the edge, uncorrected for the cell's charge, and a point charge's Sommerfeld factor at HSE06's harmonic mean mass. That analysis is by our own code. There is no spin–orbit coupling, dispersion term, vibrational entropy or narrowing of the gap by vibrations.", "lab_check": {"result": "This kind missed most of the marks that were set before it was compared with measurements. Only its levels passed. The figures are HSE06's, mostly for Si, Ge and GaN, and no gate oxide or silicon nitride was checked.", "levels": "Passed in HSE06 and DD-r²SCAN, and missed in the other two. 55 of 57 were found, and missed by 0.13 eV on average (10% of the gap), and by up to 0.67. DD-r²SCAN's missed by 0.13, HISS's by 0.18 and r²SCAN's by 0.28. Differences within a host missed by 0.14 eV, which is 90% of their mean size, though those over 0.2 eV had the right sign in 93% of pairs. The only three in oxides (Ga₂O₃ and ZnO) were all about 0.4 eV too shallow (34 to 71% of their depth). HSE06's gaps of GaN and AlN are 8% too narrow, and the other hybrids' 5 to 16% too wide. Oxides' gaps may be further off.", "relaxation_energies": "Missed. 20 were too large by 0.17 eV on average (53% of the measured mean), as an offset and not a factor, and the other hybrids' were larger still. In GaN about 0.07 eV of that comes from how the measured ones are defined. Changes within a host were good to 28%, and those over 0.1 eV had the right sign in 96% of pairs. Ten phonon energies were 37% too low, largely as they leave out the ions beyond the cell.", "light": "Missed. All 16 energies were too low, by 0.45 eV on average (17%; DD-r²SCAN's missed by 12% and HISS's by 11%) and by up to 1.3 in ZnO, though changes over 0.2 eV within a host all had the right sign. Ten widths in GaN were within 11% on average, but their order was unreliable.", "cross_sections": "Missed badly. 30 of 44 got a value. The 16 that release under three times their relaxation energy were off by a median factor of 10, and by up to 10⁵. The other 14 were off by a median factor of about 6,000, and by up to 10¹⁰ or more, nearly all too low, as were all 7 at attractive centres.", "barriers": "Missed. The cross-sections' own had a value for only 11, which missed by 0.02 eV on average, or as much as their size. Of the 16 classical barriers on the curves, 8 were under 0.1 eV, and the rest were 0.12 to 2.3 eV. So a high barrier or a small cross-section here doesn't show that the real capture is slow."}, "known_error": "A random sample, of 69 levels of 25 defects, was repeated in HSE06 in a cell about twice as large, at one k-point. In gaps over 2 eV the levels moved by 0.3% of the gap on average, the relaxation energies by 1.5% of their mean and the barriers by 5% of theirs. In narrower gaps those were 1.3%, 7% and 27%, the last mostly in a few cases. Cross-sections typically moved under twofold, but at worst by over 10⁵ (in Ge). By the later, fuller set of those repeats, about one in nine distances between the minima, and one in seven Huang–Rhys factors, moved by 10% or more. Searching 26 crossings in all coordinates changed their barriers by about 20% of their mean, and lowered 5 by over 0.1 eV. In a small cell, VASP's HSE06 repeated 172 sums of the two relaxation energies to 0.3% of their mean in the wider gaps, and to 0.5% in the narrower. In one more it ended in another electronic state, and was 55% higher. A barrier that rests on an extended curve is rough. Searching 61 defects again, with three times the random moves, found a lower state at 7 of their 183 stable charges (4%).", "definitions": "Q is the mass-weighted distance along the straight line from the higher charge's minimum (x = 0) to the lower's (x = 1). A charge's relaxation energy is its energy at the other's structure above its own minimum. Its phonon energy is from the cell's curvature along Q about that minimum, and its Huang–Rhys factor counts the phonons in its relaxation. A barrier on the curves is the least classical energy at which the two states meet, with the carrier at its band's edge. Tunnelling or a crossing off the line can make a real activation energy far lower, and a repulsive centre's field adds to it. Marcus's is (released − λ)²/4λ, for the mean relaxation energy λ, where the two are within twofold. A capture is inverted if it releases more than the final charge's relaxation energy. Light's energies are vertical ones, between the level and that band's edge. They're given where they lie in the gap and both charges keep the carrier on the defect, and don't show that it glows. A width is at half height, for a Gaussian. It takes one vibration along the line for all those in the cell, and so is narrower than they would give wherever soft and stiff ones both take part. A cross-section is for direct capture by many phonons alone, into one final structure, and is the coefficient over √(3kT/m), with the density-of-states mass. It leaves out capture through excited or hydrogen-like states, other vibrations, Auger capture and light, so a real one can be far larger. The carrier is taken to be in its band, though many oxides trap holes by themselves. A host's atom between the sites, with an empty site beside it, has sometimes just swung aside by about 1 Å, with its bonds whole. A small v is a vacancy.", "notes_with_values_in_HSE06_unless_they_name_another_method": ["Some of these results are doubtful; see the notes after them."], "band_gap_eV": {"HSE06": 8.11, "DD-r²SCAN": 10.15, "HISS": 9.45, "r²SCAN": 7.15}, "level_above_valence_band_eV": {"HSE06": 5.82, "DD-r²SCAN": 6.85, "HISS": 6.56, "r²SCAN": 4.8}, "distance_between_the_minima_u½Å": {"HSE06": 6.07, "DD-r²SCAN": 6.21, "HISS": 6.18, "r²SCAN": 5.99}, "longest_move_of_an_atom_Å": {"HSE06": 0.93, "DD-r²SCAN": 0.95, "HISS": 0.95, "r²SCAN": 0.93}, "part_of_each_relaxation_energy_from_ions_beyond_the_cell_eV": 0.39, "states": [{"charge": -2, "net_spin_μB": 0, "structure_in_HSE06": "One C lies between the sites, with 2 O at 1.25 to 1.35 Å and 1 Al at 1.92 Å. One Mg lies on a 6-fold site of Al, with 6 O at 1.94 to 2.12 Å. A 6-fold site of Al is empty, 1.44 Å from the C and 4.73 Å from the Mg. Those two atoms are 3.31 Å apart. Of the host's other atoms, these have drawn apart: Al–O from 1.97 to 2.68 Å.", "relaxation_energy_eV": {"HSE06": 2.56, "DD-r²SCAN": 2.82, "HISS": 2.94, "r²SCAN": 2.08}, "phonon_energy_meV": {"HSE06": 86, "DD-r²SCAN": 89, "HISS": 90, "r²SCAN": 81}, "Huang_Rhys_factor": {"HSE06": 29.0, "DD-r²SCAN": 31.0, "HISS": 32.0, "r²SCAN": 24.0}}, {"charge": -3, "net_spin_μB": 1, "structure_in_HSE06": "One C lies 0.31 Å from a 4-fold site of O, with 1 O at 1.17 Å and 2 Al at 2.02 to 2.06 Å. One Mg lies on a 6-fold site of Al, with 6 O at 1.96 to 2.11 Å. One O lies between the sites, with 1 C at 1.17 Å, 6 O at 2.28 to 2.87 Å and 5 Al at 2.59 to 2.80 Å. A 6-fold site of Al is empty, 1.75 Å from the C, 4.73 Å from the Mg and 1.22 Å from the O. Only an atom's twelve nearest neighbours are counted, and others may be as near as the last.", "relaxation_energy_eV": {"HSE06": 2.33, "DD-r²SCAN": 2.35, "HISS": 2.27, "r²SCAN": 2.42}, "phonon_energy_meV": {"HSE06": 83, "DD-r²SCAN": 87, "HISS": 87, "r²SCAN": 81}, "Huang_Rhys_factor": {"HSE06": 27.0, "DD-r²SCAN": 26.0, "HISS": 25.0, "r²SCAN": 29.0}}], "electron_capture": {"reaction": "C_Al–Mg_Al(-2) + e⁻ → C_Al–Mg_Al(-3)", "centre": "repulsive", "energy_released_eV": {"HSE06": 2.3, "DD-r²SCAN": 3.3, "HISS": 2.89, "r²SCAN": 2.35}, "barrier_on_the_curves_eV": {"HSE06": 0.0, "DD-r²SCAN": "not found, as the level stops moving", "HISS": "not found, as the level stops moving", "r²SCAN": 0.0}, "Marcus's_barrier_eV": {"HSE06": 0.0, "DD-r²SCAN": 0.05, "HISS": 0.01, "r²SCAN": 0.0}, "emitted_light_eV": {"DD-r²SCAN": 0.95, "HISS": 0.61}, "absorbed_light_that_frees_the_carrier_eV": {"HSE06": 4.86, "DD-r²SCAN": 6.12, "HISS": 5.83, "r²SCAN": 4.43}, "direct_multiphonon_cross_section_at_300_K_cm²": {"HSE06": 1e-18, "r²SCAN": 1.8e-18}, "in_HSE06": {"coupling_eV_per_u½Å": 0.0095, "coupling_taken_at": "C_Al–Mg_Al(-3)", "Sommerfeld_factor_at_300_K": 0.00023, "coefficient_at_300_K_cm³_per_s": 1.9e-11, "cross_section_cm²": {"150 K": 8.2e-20, "450 K": 3.1e-18}, "its_activation_energy_near_300_K_eV": 0.08}}, "hole_capture": {"reaction": "C_Al–Mg_Al(-3) + h⁺ → C_Al–Mg_Al(-2)", "centre": "attractive", "energy_released_eV": {"HSE06": 5.82, "DD-r²SCAN": 6.85, "HISS": 6.56, "r²SCAN": 4.8}, "barrier_on_the_curves_eV": {"HSE06": "over 2.5", "DD-r²SCAN": "over 2.5", "HISS": "over 2.5", "r²SCAN": "over 2.5"}, "Marcus's_barrier_eV": {"HSE06": 1.17, "DD-r²SCAN": 1.76, "HISS": 1.5, "r²SCAN": 0.72}, "emitted_light_eV": {"HSE06": 3.26, "DD-r²SCAN": 4.03, "HISS": 3.62, "r²SCAN": 2.72}, "its_width_at_0_K_eV": {"HSE06": 0.59, "DD-r²SCAN": 0.62, "HISS": 0.63, "r²SCAN": 0.56}, "absorbed_light_that_frees_the_carrier_eV": {"DD-r²SCAN": 9.2, "HISS": 8.83}, "doubts_on_the_cross_section": "An attractive centre often captures much faster through its hydrogen-like states.", "direct_multiphonon_cross_section_at_300_K_cm²": {"HSE06": "under 1e-24", "DD-r²SCAN": "under 1e-24", "HISS": "under 1e-24", "r²SCAN": 1.1e-24}, "in_HSE06": {"coupling_eV_per_u½Å": 0.08, "coupling_taken_at": "C_Al–Mg_Al(-2)", "Sommerfeld_factor_at_300_K": 46.0}}, "agreement_between_methods": {"the_level_lies": {"in the gap's upper half": "HSE06, DD-r²SCAN, HISS and r²SCAN"}, "the_lower_barrier_on_the_curves_is": {"the electron's": "HSE06 and r²SCAN"}, "the_electron's_capture_is": {"not inverted": "HSE06 and r²SCAN", "inverted": "DD-r²SCAN and HISS"}, "the_hole's_capture_is": {"inverted": "HSE06, DD-r²SCAN, HISS and r²SCAN"}, "range_of_λ_among_the_hybrids_as_percent_of_its_mean": 6}, "atoms_in_HSE06": {"orbital_that_takes_the_carrier": "By Löwdin's projections at x = 0.5 and one k-point, which can make like atoms differ, it has 46% on C1 (mostly p), 27% on O1 (mostly p) and 8% on Al3 (mostly p), and 1% on the half of the atoms that is furthest from the defect.", "bonds_and_near_distances_that_change_most_Å_from_-2_to_-3": ["O2–C1 1.352 → 2.525", "Al3–O1 1.806 → 2.588", "Al3–C1 2.647 → 2.016", "O2–Al2 2.396 → 1.863", "Al5–O1 2.187 → 2.591", "O2–Al4 1.992 → 1.782"], "columns": "atom | place at x = 0, in Å from the defect's middle | move to x = 1, in Å | moments at x = 0 and 1, in μB | Bader charges likewise", "nearest_atoms": ["C1 | -0.22 0.59 0.10 | 0.06 -0.21 -0.74 | 0.00 0.32 | 1.11 0.17", "Mg1 | 1.30 -2.34 -0.08 | 0.00 -0.01 -0.02 | 0.00 0.00 | 1.74 1.74", "O1 | -0.11 0.66 -1.14 | -0.76 0.54 0.04 | 0.00 0.36 | -1.45 -1.09", "O2 | 0.42 1.45 0.93 | 0.07 0.27 0.48 | 0.00 0.00 | -1.47 -1.69", "Al1 | -1.17 -0.97 0.71 | 0.07 -0.02 -0.11 | 0.00 0.08 | 2.56 2.56", "O3 | -0.45 -2.15 -0.89 | -0.02 -0.07 -0.04 | 0.00 0.01 | -1.71 -1.71", "O4 | 2.08 -3.95 -0.90 | 0.00 -0.01 -0.01 | 0.00 0.00 | -1.72 -1.72", "O5 | 2.31 -0.88 -0.93 | 0.05 -0.06 0.01 | 0.00 0.01 | -1.72 -1.72", "O6 | -2.86 1.89 -0.90 | -0.17 0.01 0.01 | 0.00 0.02 | -1.70 -1.69", "O7 | -1.81 3.01 1.44 | -0.02 0.06 -0.02 | 0.00 0.00 | -1.71 -1.71", "O8 | 0.56 -1.17 1.47 | 0.00 0.06 -0.06 | 0.00 0.01 | -1.71 -1.72", "O9 | 0.00 3.25 -0.98 | 0.02 0.08 0.08 | 0.00 0.01 | -1.70 -1.69", "O10 | 2.83 -2.37 1.36 | 0.00 0.00 0.00 | 0.00 0.00 | -1.72 -1.72", "O11 | 0.56 -3.70 1.37 | 0.01 0.01 -0.02 | 0.00 0.00 | -1.72 -1.72", "Al2 | -1.26 1.72 2.61 | 0.19 0.01 -0.19 | 0.00 0.00 | 2.58 2.59", "Al3 | 1.53 0.46 -1.88 | -0.02 -0.05 0.12 | 0.00 0.09 | 2.58 2.55", "Al4 | 1.28 3.13 0.29 | -0.08 -0.08 0.17 | 0.00 0.00 | 2.59 2.59", "Al5 | -1.07 -1.00 -2.19 | -0.08 -0.10 -0.06 | 0.00 0.01 | 2.58 2.58"]}, "curves_in_HSE06": {"columns": "x | Q in u½Å | the cell's energy in eV above its own minimum, of C_Al–Mg_Al(-2) | of C_Al–Mg_Al(-3). Brackets mark a point that the curve leaves out, as one charge's electrons are changing their state there or before it, and a dash one that wasn't obtained.", "points": ["-0.25 | -1.51 | 2.620 | 5.014", "-0.19 | -1.14 | 1.419 | 3.636", "-0.13 | -0.77 | 0.617 | 2.696", "-0.07 | -0.45 | 0.194 | 2.187", "0.00 | 0.00 | 0.000 | 1.931", "0.12 | 0.76 | 0.445 | 2.373", "0.25 | 1.52 | 1.453 | 3.376", "0.38 | 2.28 | 2.515 | 4.214", "0.50 | 3.03 | 3.128 | 4.263", "0.62 | 3.79 | 3.004 | 3.353", "0.75 | 4.55 | 2.381 | 1.856", "0.88 | 5.31 | 1.915 | 0.521", "1.00 | 6.07 | 2.165 | 0.000", "1.07 | 6.47 | 2.653 | 0.149", "1.13 | 6.87 | 3.380 | 0.590", "1.21 | 7.32 | 4.416 | 1.379", "1.29 | 7.83 | 5.797 | 2.561"]}, "host_crystal": {"primitive_cell_Å": ["-4.7596 0.0000 0.0000", "2.3798 -4.1219 0.0000", "-2.3798 1.3740 4.3321"], "supercell_matrix": [[-2, -3, -1], [0, 2, -1], [3, 0, -1]], "nearest_image_Å": 12.7, "means_over_directions_in_r²SCAN": {"optical_permittivity": 3.1, "static_permittivity": 10.1, "mean_longitudinal_optical_phonon_meV": 108}, "masses_of_one_band_and_valley_in_HSE06": {"electron": {"density_of_states": 0.38, "harmonic_mean": 0.38}, "hole": {"density_of_states": 2.1, "harmonic_mean": 0.9}}}, "notes_on_the_results": {"notes_with_values_in_HSE06_unless_they_name_another_method": ["This C_Al–Mg_Al(-2) lies 0.70 eV above the lowest that was found at that charge, and so is metastable. The level between the two charges' lowest states is at 6.52 eV from the valence band's edge.", "In C_Al–Mg_Al(-2), C has left its site.", "C_Al–Mg_Al(-3) is never the lowest charge (a negative U), by at least 0.09 eV: -2 and -4 are equal at 6.42 eV from the valence band's edge.", "In the search for starts this pair at -2 and -3 lay above its separated parts at every Fermi level, so there it isn't bound, and would last only while they can't move.", "In HSE06 and r²SCAN the bound on the hole's barrier holds only on this straight line. Two parabolas with the mean relaxation energy would cross at under half that height, so a bent path may be far lower.", "In HSE06, DD-r²SCAN, HISS and r²SCAN a curve has a hump between the minima, so the straight line is a poor path, and its barriers, phonon energies and cross-sections may be far off.", "In DD-r²SCAN and HISS the level stops moving along the line before it reaches the conduction band. An excited state, which an extended curve may follow, or other motions could still take it there, so this doesn't show that electrons are captured slowly."]}, "run_times": ["HSE06 relaxation and search for lower electronic states in our DFT code, 4 runs (190 atoms): 21 to 28 s each on one H100.", "HSE06 in our DFT code: both charges' relaxations, the points of both curves, and the searches for lower electronic states (190 atoms): 281 s on one H100.", "HSE06 relaxation of the perfect supercell, and band edges in the primitive cell, in our DFT code (190 atoms): 22 s on one H200.", "HSE06 electron–phonon couplings with the band edges in our DFT code (190 atoms): 107 s on one H100.", "DD-r²SCAN in our DFT code: both charges' relaxations, the points of both curves, and the searches for lower electronic states (190 atoms): 242 s on one H100.", "DD-r²SCAN relaxation of the perfect supercell, and band edges in the primitive cell, in our DFT code (190 atoms): 14 s on one H200.", "HISS in our DFT code: both charges' relaxations, the points of both curves, and the searches for lower electronic states (190 atoms): 379 s on one H100.", "HISS relaxation of the perfect supercell, and band edges in the primitive cell, in our DFT code (190 atoms): 28 s on one H200.", "r²SCAN in our DFT code: both charges' relaxations, the points of both curves, and the searches for lower electronic states (190 atoms): 888 s on 32 vCPUs (AMD EPYC 9755).", "r²SCAN relaxation of the perfect supercell, and band edges in the primitive cell, in our DFT code (190 atoms): 12 s on 32 vCPUs (AMD EPYC)."]}